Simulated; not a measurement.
{"formula": "Sr2MgBiP", "space_group": "Cmc2_1", "property": "Raman spectrum", "method": {"name": "harmonic modes at Γ, from force constants by displacements in r²SCAN+rVV10, and Born charges and Raman tensors by perturbation theory in r²SCAN, with Placzek's formula for a powder's areas at 532 nm and 300 K, off resonance", "program": "The DFT code, with our own scripts for the modes, their symmetries and their areas", "known_error": "In our tests on 40 insulators, half of 110 measured Raman lines were met within 1.4%, and nine in ten within 7%; the line of largest area was the one that is measured strongest in 8 of 10 crystals (whose spectra we took from memory), and no efficiency was set against a measured one."}, "notes": ["Strongest means of largest area. Widths aren't calculated, and a narrow line may stand taller.", "Only a few kinds of bond are examined in naming a mode's motion, so it may also stretch others.", "The vibrations are calculated without spin–orbit coupling, which can shift them with such heavy atoms.", "Stability away from Γ wasn't calculated.", "The remaining notes are on the crystal's structure and ground state.", "Without spin–orbit coupling, the gap in r²SCAN+rVV10 of a compound of Pb, Bi or Po can be far wider than the real one, as it is in PbTe and Bi₂Te₃.", "With spin–orbit coupling a gap in r²SCAN+rVV10 is usually too narrow, so it needn't be nearer the real one than the gap without."], "caution": "Some of these results are doubtful; see the notes after them.", "structure": {"cell": {"a": 4.61, "b": 17.966, "c": 7.291}, "sites": [["Sr", "4a", 0, 0.0229, 0], ["Sr", "4a", 0, 0.1892, 0.281], ["Mg", "4a", 0, 0.4083, 0.1446], ["Bi", "4a", 0, 0.1749, 0.7556], ["P", "4a", 0, 0.4453, 0.7905]], "relaxed_in": "r²SCAN+rVV10", "starting_structure": "a calculated one from the Open Quantum Materials Database"}, "values": {"lines_allowed_by_symmetry": 27, "strongest_line_cm-1": 68, "strongest_line_percent_of_area": 30, "strongest_line_efficiency_1e-9_per_cm_per_sr": 1100, "total_efficiency_1e-9_per_cm_per_sr": 3700, "lines": [{"frequency_cm-1": 53, "symmetry": "B2", "area_percent_of_strongest": 5, "kinetic_energy_and_motion": "Bi 83%, Sr 16%"}, {"frequency_cm-1": 58, "symmetry": "A2", "area_percent_of_strongest": 31, "kinetic_energy_and_motion": "Bi 60%, Sr 39%"}, {"frequency_cm-1": 68, "symmetry": "A1", "area_percent_of_strongest": 100, "kinetic_energy_and_motion": "Bi 72%, Sr 24%"}, {"frequency_cm-1": 71, "symmetry": "A1", "area_percent_of_strongest": 27, "kinetic_energy_and_motion": "Sr 61%, Bi 37%"}, {"frequency_cm-1": 71, "symmetry": "B1", "area_percent_of_strongest": 7, "kinetic_energy_and_motion": "Sr 92%"}, {"frequency_cm-1": 84, "symmetry": "A2", "area_percent_of_strongest": 25, "kinetic_energy_and_motion": "Sr 67%, Bi 30%"}, {"frequency_cm-1": 90, "symmetry": "B2", "area_percent_of_strongest": 18, "kinetic_energy_and_motion": "Sr 81%, Bi 17%"}, {"frequency_cm-1": 92, "symmetry": "A1", "area_percent_of_strongest": 14, "kinetic_energy_and_motion": "Sr 76%"}, {"frequency_cm-1": 98, "symmetry": "B1", "area_percent_of_strongest": 1, "kinetic_energy_and_motion": "Sr 48%, Bi 48%"}, {"frequency_cm-1": 105, "symmetry": "A2", "area_percent_of_strongest": "<1", "kinetic_energy_and_motion": "Sr 92%"}, {"frequency_cm-1": 109, "symmetry": "B2", "area_percent_of_strongest": 2, "kinetic_energy_and_motion": "Sr 61%, Bi 39%"}, {"frequency_cm-1": 109, "symmetry": "A1", "area_percent_of_strongest": 5, "kinetic_energy_and_motion": "Sr 83%"}, {"frequency_cm-1": 128, "symmetry": "A1", "area_percent_of_strongest": 5, "kinetic_energy_and_motion": "Sr 79%, Bi 15%"}, {"frequency_cm-1": 130, "symmetry": "B2", "area_percent_of_strongest": 2, "kinetic_energy_and_motion": "Sr 73%"}, {"frequency_cm-1": 136, "symmetry": "B2", "area_percent_of_strongest": 2, "kinetic_energy_and_motion": "Sr 56%, Mg 29%"}, {"frequency_cm-1": 141, "symmetry": "A1", "area_percent_of_strongest": 17, "kinetic_energy_and_motion": "Mg 69%, Sr 22%"}, {"frequency_cm-1": 182, "symmetry": "B2", "area_percent_of_strongest": 4, "kinetic_energy_and_motion": "P 42%, Sr 37%, Mg 19%"}, {"frequency_cm-1": 191, "symmetry": "A1", "area_percent_of_strongest": 13, "kinetic_energy_and_motion": "P 94%"}, {"frequency_cm-1": 194, "symmetry": "B1", "area_percent_of_strongest": 8, "kinetic_energy_and_motion": "P 81%, Sr 18%"}, {"frequency_cm-1": 194, "symmetry": "A2", "area_percent_of_strongest": "<1", "kinetic_energy_and_motion": "P 99%"}, {"frequency_cm-1": 207, "symmetry": "A1", "area_percent_of_strongest": 18, "kinetic_energy_and_motion": "P 58%, Mg 30%; stretches Mg–P"}, {"frequency_cm-1": 208, "symmetry": "B2", "area_percent_of_strongest": 6, "kinetic_energy_and_motion": "Mg 37%, Sr 33%, P 28%"}, {"frequency_cm-1": 244, "symmetry": "B2", "area_percent_of_strongest": 11, "kinetic_energy_and_motion": "Mg 54%, P 42%"}, {"frequency_cm-1": 272, "symmetry": "A1", "area_percent_of_strongest": 7, "kinetic_energy_and_motion": "Mg 75%, P 20%; stretches Mg–P"}, {"frequency_cm-1": 272, "symmetry": "B2", "area_percent_of_strongest": 3, "kinetic_energy_and_motion": "P 59%, Mg 40%; stretches Mg–P"}, {"frequency_cm-1": 275, "symmetry": "A2", "area_percent_of_strongest": 1, "kinetic_energy_and_motion": "Mg 96%"}, {"frequency_cm-1": 276, "symmetry": "B1", "area_percent_of_strongest": 1, "kinetic_energy_and_motion": "Mg 92%"}], "optical_modes_by_where_symmetry_allows_them": {"Raman": "5A2", "Raman and infrared": "9A1 + 4B1 + 9B2"}, "mean_electronic_permittivity": 8.52}, "ground_state": {"method": "r²SCAN+rVV10", "program": "dft", "energy_above_hull_meV_per_atom": 68, "magnetic_order": "none"}, "notes_on_the_results": {"notes": ["In the vibration at 68 cm⁻¹, with the largest move of an atom taken as 0.1 Å, the first-order changes of length include +0.02 to +0.04 Å for Mg–P (2.67 to 2.84 Å long, and changing most at 2.84), +0.03 Å for Mg–Bi (2.86 Å long), −0.03 to +0.02 Å for Sr–P (3.10 to 3.34 Å long, and changing most at 3.34) and −0.06 to +0.03 Å for Sr–Bi (3.26 to 3.84 Å long, and changing most at 3.84).", "For the three strongest lines, the sites with at least 15% of the kinetic energy are: Bi (72%) in the A1 line at 68 cm⁻¹; Bi (60%) and Sr2 (38%) in the A2 line at 58 cm⁻¹; Bi (37%), Sr2 (36%) and Sr1 (25%) in the A1 line at 71 cm⁻¹. An element's sites are numbered in the structure's order.", "With a least direct gap of only 1.43 eV in r²SCAN+rVV10, the Raman strengths are rough, and in our test a gap of 1.2 eV gave ZnO the wrong strongest line. They grow fast as a gap narrows, so any error in the gap shows in them, and a laser of 2.33 eV that is near the real gap, or above it, gives other strengths, by resonance.", "Polar modes are given at their transverse frequencies, with only the Raman area that is scattered within about 15 cm⁻¹ of those. Their longitudinal and oblique waves scatter at other frequencies, up to 298 cm⁻¹, and are left out of the lines, the total and the shares."]}, "run_times": {"this_property": ["r²SCAN+rVV10 finite-difference Γ-point phonons with their ground state (10 atoms, 120 k-points): 6.8 min on 16 vCPUs (Intel Xeon).", "r²SCAN DFPT permittivity and Born charges with their ground state (10 atoms, 120 k-points, further k-points of its own for the field's response): 64 s on 16 vCPUs (Intel Xeon).", "r²SCAN DFPT Raman tensors and χ⁽²⁾ with their ground state (10 atoms, 36 k-points, 288-point k-mesh for the density and further k-points of its own for the field's response): 6.5 min on 16 vCPUs (AMD EPYC).", "Together these used 3.8 vCPU-hours."]}}